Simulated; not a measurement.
{"series": "Binding of NH₃, to give Fe(III) with n × ammonia, at a net charge of +3", "what_changes": "the number of ligands, n", "about": "These values are gathered from the members' own records, and the series may have further members that aren't given here. A pair of members is compared in the methods that have both. The methods disagree on it if two put it in opposite orders, each by more than any stated margin, and it's otherwise too close to tell if one is within that margin. Signs are counted likewise. A percentage is null where the mean size is within the margin. Agreement between methods doesn't show that they're right.", "quantities": [{"quantity": "log₁₀ K of binding, with 12 outer waters", "methods_and_checks": ["Single points in def2-TZVPD and SMD water, with any CCSD(T) in a local approximation (DLPNO) and near its basis limit, on B3LYP-D4's structures and vibrations of the lowest forms that a learned potential proposed, at 25 °C. Any CCSD(T) has ωB97M-V's outer waters. All methods share their arrangements, which scatter by about 6 kJ/mol a solute, so small differences between members may be chance. Against 553 binding constants that were measured, or follow from measured constants, ωB97M-V's values with 12 outer waters were 2.5 powers of ten off on average (50% of their mean size), with a mean error of +1.8. The other methods' average misses were: PBE0-D3(BJ) 3.3, r²SCAN-D4 2.9, CCSD(T) 2.5 (on 131). Between like-charged cases that differ only in the ion or the ligand, the 2741 changes were off by 67% of their measured mean size, and 92% of the 1754 of a power of ten or more had the right sign. Within one oxidation state, the 2708 changes were off by 67% of their measured mean size, and 92% of the 1736 of a power of ten or more had the right sign. The check of ωB97M-V, whose marks were 2 powers of ten, 50% and 85%, was missed."], "members": [{"member": "n = 1", "note": "[Fe(H₂O)₆]³⁺ + NH₃ ⇌ [Fe(NH₃)(H₂O)₅]³⁺ + H₂O.", "ωB97M-V": 3.5, "PBE0-D3(BJ)": 4.1, "r²SCAN-D4": 3.1}, {"member": "n = 2", "note": "[Fe(NH₃)(H₂O)₅]³⁺ + NH₃ ⇌ [Fe(NH₃)₂(H₂O)₄]³⁺ + H₂O.", "ωB97M-V": 4.6, "PBE0-D3(BJ)": 4.7, "r²SCAN-D4": 4.5}, {"member": "n = 3", "note": "[Fe(NH₃)₂(H₂O)₄]³⁺ + NH₃ ⇌ [Fe(NH₃)₃(H₂O)₃]³⁺ + H₂O.", "ωB97M-V": 2.1, "PBE0-D3(BJ)": 1.5, "r²SCAN-D4": 0.5}, {"member": "n = 4", "note": "[Fe(NH₃)₃(H₂O)₃]³⁺ + NH₃ ⇌ [Fe(NH₃)₄(H₂O)₂]³⁺ + H₂O.", "ωB97M-V": 2.0, "PBE0-D3(BJ)": 2.1, "r²SCAN-D4": 0.4}, {"member": "n = 5", "note": "[Fe(NH₃)₄(H₂O)₂]³⁺ + NH₃ ⇌ [Fe(NH₃)₅(H₂O)]³⁺ + H₂O.", "ωB97M-V": 3.6, "PBE0-D3(BJ)": -2.3, "r²SCAN-D4": 3.8}, {"member": "n = 6", "note": "[Fe(NH₃)₅(H₂O)]³⁺ + NH₃ ⇌ [Fe(NH₃)₆]³⁺ + H₂O.", "ωB97M-V": 3.2, "PBE0-D3(BJ)": 3.5, "r²SCAN-D4": 2.2}], "agreement": {"margin": 0.5, "all methods": {"on_each_member's_sign": {"agree": 3, "disagree": 1, "too_close_to_tell": 2}, "on_each_pair's_order": {"agree": 9, "disagree": 4, "too_close_to_tell": 2}}, "PBE0-D3(BJ) against ωB97M-V": {"on_each_member's_sign": {"agree": 5, "disagree": 1}, "on_each_pair's_order": {"agree": 9, "disagree": 2, "too_close_to_tell": 4}, "mean_difference": -0.9, "mean_absolute_difference_as_percent_of_the_mean_size": 40.0, "mean_absolute_difference_in_changes_between_members_as_percent_of_their_mean_size": 197.8}, "r²SCAN-D4 against ωB97M-V": {"on_each_member's_sign": {"agree": 4, "disagree": 0, "too_close_to_tell": 2}, "on_each_pair's_order": {"agree": 11, "disagree": 0, "too_close_to_tell": 4}, "mean_difference": -0.75, "mean_absolute_difference_as_percent_of_the_mean_size": 25.8, "mean_absolute_difference_in_changes_between_members_as_percent_of_their_mean_size": 79.2}}}, {"quantity": "log₁₀ K of binding, with no outer waters", "methods_and_checks": ["Single points in def2-TZVPD and SMD water, with any CCSD(T) in a local approximation (DLPNO) and near its basis limit, on B3LYP-D4's structures and vibrations of the lowest forms that a learned potential proposed, at 25 °C. Each species' form was chosen by ωB97M-V, allowing for outer waters, and so needn't be its lowest without them, or in another method. Against 553 binding constants that were measured, or follow from measured constants, ωB97M-V's values with no outer waters were 9.3 powers of ten off on average (185% of their mean size), with a mean error of +9.3. The other methods' average misses were: PBE0-D3(BJ) 10.0, r²SCAN-D4 10.1, LC-ωPBE-D3(BJ) 10.4, CCSD(T) 9.1 (on 188). Between like-charged cases that differ only in the ion or the ligand, the 2741 changes were off by 121% of their measured mean size, and 93% of the 1754 of a power of ten or more had the right sign. Within one oxidation state, the 2708 changes were off by 120% of their measured mean size, and 93% of the 1736 of a power of ten or more had the right sign. The check of ωB97M-V, whose marks were 2 powers of ten, 50% and 85%, was missed."], "members": [{"member": "n = 1", "note": "[Fe(H₂O)₆]³⁺ + NH₃ ⇌ [Fe(NH₃)(H₂O)₅]³⁺ + H₂O.", "ωB97M-V": 7.2, "PBE0-D3(BJ)": 8.0, "r²SCAN-D4": 7.1, "LC-ωPBE-D3(BJ)": 8.4}, {"member": "n = 2", "note": "[Fe(NH₃)(H₂O)₅]³⁺ + NH₃ ⇌ [Fe(NH₃)₂(H₂O)₄]³⁺ + H₂O.", "ωB97M-V": 5.7, "PBE0-D3(BJ)": 6.5, "r²SCAN-D4": 5.8, "LC-ωPBE-D3(BJ)": 6.9}, {"member": "n = 3", "note": "[Fe(NH₃)₂(H₂O)₄]³⁺ + NH₃ ⇌ [Fe(NH₃)₃(H₂O)₃]³⁺ + H₂O.", "ωB97M-V": 6.1, "PBE0-D3(BJ)": 6.9, "r²SCAN-D4": 6.0, "LC-ωPBE-D3(BJ)": 7.3}, {"member": "n = 4", "note": "[Fe(NH₃)₃(H₂O)₃]³⁺ + NH₃ ⇌ [Fe(NH₃)₄(H₂O)₂]³⁺ + H₂O.", "ωB97M-V": 4.4, "PBE0-D3(BJ)": 5.2, "r²SCAN-D4": 4.5, "LC-ωPBE-D3(BJ)": 5.4}, {"member": "n = 5", "note": "[Fe(NH₃)₄(H₂O)₂]³⁺ + NH₃ ⇌ [Fe(NH₃)₅(H₂O)]³⁺ + H₂O.", "ωB97M-V": 4.7, "PBE0-D3(BJ)": 0.5, "r²SCAN-D4": 6.1, "LC-ωPBE-D3(BJ)": 8.3}, {"member": "n = 6", "note": "[Fe(NH₃)₅(H₂O)]³⁺ + NH₃ ⇌ [Fe(NH₃)₆]³⁺ + H₂O.", "ωB97M-V": 6.3, "PBE0-D3(BJ)": 7.1, "r²SCAN-D4": 6.5, "LC-ωPBE-D3(BJ)": 7.5}], "agreement": {"margin": 0.5, "all methods": {"on_each_member's_sign": {"agree": 5, "disagree": 0, "too_close_to_tell": 1}, "on_each_pair's_order": {"agree": 8, "disagree": 4, "too_close_to_tell": 3}}, "PBE0-D3(BJ) against ωB97M-V": {"on_each_member's_sign": {"agree": 5, "disagree": 0, "too_close_to_tell": 1}, "on_each_pair's_order": {"agree": 12, "disagree": 0, "too_close_to_tell": 3}, "mean_difference": -0.0333, "mean_absolute_difference_as_percent_of_the_mean_size": 23.8, "mean_absolute_difference_in_changes_between_members_as_percent_of_their_mean_size": 130.2}, "r²SCAN-D4 against ωB97M-V": {"on_each_member's_sign": {"agree": 6, "disagree": 0}, "on_each_pair's_order": {"agree": 9, "disagree": 0, "too_close_to_tell": 6}, "mean_difference": 0.267, "mean_absolute_difference_as_percent_of_the_mean_size": 5.8, "mean_absolute_difference_in_changes_between_members_as_percent_of_their_mean_size": 43.8}, "LC-ωPBE-D3(BJ) against ωB97M-V": {"on_each_member's_sign": {"agree": 6, "disagree": 0}, "on_each_pair's_order": {"agree": 8, "disagree": 3, "too_close_to_tell": 4}, "mean_difference": 1.57, "mean_absolute_difference_as_percent_of_the_mean_size": 27.3, "mean_absolute_difference_in_changes_between_members_as_percent_of_their_mean_size": 67.7}}}, {"quantity": "the product's shortest bond from the centre to that ligand, in Å", "methods_and_checks": ["B3LYP-D4 in C-PCM water, with no outer waters. Each species' form was chosen by ωB97M-V, allowing for outer waters, and so needn't be its lowest without them, or in another method."], "members": [{"member": "n = 1", "note": "In [Fe(NH₃)(H₂O)₅]³⁺.", "B3LYP-D4": 2.094}, {"member": "n = 2", "note": "In [Fe(NH₃)₂(H₂O)₄]³⁺.", "B3LYP-D4": 2.096}, {"member": "n = 3", "note": "In [Fe(NH₃)₃(H₂O)₃]³⁺.", "B3LYP-D4": 2.105}, {"member": "n = 4", "note": "In [Fe(NH₃)₄(H₂O)₂]³⁺.", "B3LYP-D4": 2.131}, {"member": "n = 5", "note": "In [Fe(NH₃)₅(H₂O)]³⁺.", "B3LYP-D4": 1.979}, {"member": "n = 6", "note": "In [Fe(NH₃)₆]³⁺.", "B3LYP-D4": 2.007}]}]}